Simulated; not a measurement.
{"formula": "Tl2CdSnTe4", "space_group": "I-42m", "property": "Seebeck coefficient against doping and temperature", "of": {"carriers": "electrons"}, "method": {"name": "Boltzmann equation at a constant relaxation time, on HSE06's bands with spin–orbit coupling, as our own script fitted them to its levels and r²SCAN's", "program": "The DFT code and BoltzTraP2 26.3.1", "known_error": "In our tests on 16 doped crystals with gaps under 1 eV in r²SCAN, it missed 66 measured coefficients by 20 μV/K in the median, and nine in ten by under 70."}, "notes": ["BoltzTraP2 interpolated the bands from 204 k-points that symmetry leaves distinct, and misses further points near the edges by about 1 meV.", "Each mass is that of one parabolic band with as many electrons and the same conductivity or Seebeck coefficient. Those are of the electrons alone, and count the undoped crystal's own among them.", "The values without an axis are for grains of all orientations side by side.", "While one sign of carrier conducts, the coefficient depends on how the relaxation time changes with energy, and not on its length. The second set of values has scattering in proportion to the density of states, which in doped crystals missed measurements by more, nearly always falling short, and sometimes had the wrong sign.", "The highest power factor is sought among the dopings of 10¹⁷ to 10²¹ per cm³ that give the coefficient the carriers' own sign, and leave the Fermi level within 0.5 eV of the gap.", "Doping only moves the Fermi level in the static crystal's bands, which is crude at 10²¹ per cm³. Phonon drag and polarons are left out, and whether the crystal can be so doped or so heated isn't calculated.", "The remaining notes are on the crystal's structure and ground state.", "Without spin–orbit coupling, a narrow gap in r²SCAN+rVV10 of a compound of Sb, Te, Hg or Tl can be too wide as well as too narrow."], "caution": "Some of these results are doubtful; see the notes after them.", "structure": {"cell": {"a": 8.507, "c": 7.221}, "sites": [["Tl", "4c", 0, 0.5, 0], ["Cd", "2a", 0, 0, 0], ["Sn", "2b", 0, 0, 0.5], ["Te", "8i", 0.1807, 0.1807, 0.2595]], "relaxed_in": "r²SCAN+rVV10", "starting_structure": "a measured one from the Crystallography Open Database"}, "values": {"net_doping_per_cm3": [1e+18, 1e+19, 1e+20, 1e+21], "seebeck_coefficient_microvolt_per_K": {"300 K": [-456, -265, -112, -32], "600 K": [-565, -372, -191, -60], "900 K": [-328, -424, -242, -85]}, "seebeck_coefficient_with_scattering_by_density_of_states_microvolt_per_K": {"300 K": [-369, -184, -49, -2], "600 K": [-478, -289, -119, -13], "900 K": [-67, -334, -169, -30]}, "seebeck_coefficient_by_axis_microvolt_per_K": {"a": {"300 K": [-459, -268, -114, -33], "600 K": [-567, -375, -193, -63], "900 K": [-270, -424, -245, -88]}, "c": {"300 K": [-450, -260, -109, -30], "600 K": [-563, -368, -187, -55], "900 K": [-462, -424, -238, -78]}}, "conductivity_over_relaxation_time_1e18_per_ohm_m_s": {"300 K": [0.11, 1.1, 9.2, 57], "600 K": [0.089, 0.88, 8.0, 54], "900 K": [0.15, 0.74, 6.9, 50]}, "conductivity_over_relaxation_time_by_axis_1e18_per_ohm_m_s": {"a": {"300 K": [0.11, 1.1, 8.9, 57], "600 K": [0.086, 0.85, 7.8, 54], "900 K": [0.16, 0.73, 6.8, 50]}, "c": {"300 K": [0.13, 1.2, 9.7, 58], "600 K": [0.094, 0.93, 8.3, 54], "900 K": [0.14, 0.77, 7.1, 49]}}, "undoped_seebeck_coefficient_microvolt_per_K": {"600 K": -167, "900 K": -123}, "undoped_seebeck_coefficient_with_scattering_by_density_of_states_microvolt_per_K": {"600 K": 151, "900 K": 136}, "undoped_seebeck_coefficient_by_axis_microvolt_per_K": {"a": {"600 K": -46, "900 K": -46}, "c": {"600 K": -528, "900 K": -348}}, "undoped_conductivity_over_relaxation_time_1e18_per_ohm_m_s": {"600 K": 0.0079, "900 K": 0.13}, "undoped_conductivity_over_relaxation_time_by_axis_1e18_per_ohm_m_s": {"a": {"600 K": 0.0088, "900 K": 0.14}, "c": {"600 K": 0.0059, "900 K": 0.097}}, "undoped_carriers_of_each_sign_per_cm3": {"600 K": 5.1e+16, "900 K": 9.8e+17}, "fermi_level_above_the_conduction_band_bottom_eV": {"300 K": [-0.07, 0.0, 0.09, 0.31], "600 K": [-0.21, -0.09, 0.05, 0.3], "900 K": [-0.34, -0.19, 0.0, 0.28]}, "conductivity_mass_in_electron_masses": {"300 K": [0.25, 0.25, 0.31, 0.49], "600 K": [0.32, 0.32, 0.35, 0.52], "900 K": [0.38, 0.39, 0.41, 0.57]}, "seebeck_mass_in_electron_masses": {"300 K": [0.75, 0.77, 0.9, 1.1], "600 K": [0.9, 0.9, 0.96, 1.0], "900 K": [0.96, 0.97, 0.99, 0.99]}, "highest_power_factor_over_relaxation_time_1e10_W_per_m_K2_s": {"300 K": 12, "600 K": 31, "900 K": 49}, "doping_at_that_power_factor_per_cm3": {"300 K": 8e+19, "600 K": 2e+20, "900 K": 3e+20}, "seebeck_coefficient_at_that_power_factor_microvolt_per_K": {"300 K": -126, "600 K": -143, "900 K": -158}, "gap_of_these_bands_eV": 0.68}, "ground_state": {"method": "r²SCAN+rVV10", "program": "dft", "energy_above_hull_meV_per_atom": 0, "magnetic_order": "none"}, "notes_on_the_results": {"notes": ["The bands are r²SCAN's, corrected by a fit to HSE06's own levels at 36 k-points. Near the edges the fit misses a point that is left out of it by about 2 meV, on average.", "The bands have a gap of 0.68 eV, against a gap of 0.49 eV in r²SCAN with spin–orbit coupling.", "Within 0.3 eV of their bottom, the conduction bands have minima at a point near k = (0.5, 0.49, 0.26) (4 valleys), at a point near k = (0, 0, 0.83) (2 valleys, 0.02 eV higher) and at a point near k = (0.82, 0.18, 0) (3 valleys, in one spin–orbit branch, 0.11 eV higher). Here k is in the reciprocal axes of the conventional cell. Valleys with a barrier of under 15 meV between them count as one. Where the coupling parts the spins, a valley that is named for a point may lie beside it.", "The undoped crystal's own electrons and holes change the coefficient by 10 μV/K or more up to 10¹⁸ per cm³ at 900 K, and the second set's often at heavier doping and lower temperature too. Those values hang on the gap, and on giving electrons and holes the same relaxation time.", "The undoped values hang on the gap, and the coefficient above all on the assumption that electrons and holes have the same relaxation time. At 600 and 900 K the two sets disagree even in its sign, so the bands alone don't settle it. At 600 K they hold only for a perfect crystal, since a real one's defects can outnumber so few carriers. At 300 K the gap is too wide for the sums to give them."]}, "run_times": {"this_property": ["r²SCAN single point, 2 runs (8 atoms): 10 s (32 k-points) and 15 s (144 k-points) on 4 vCPUs (AMD EPYC).", "r²SCAN single point with band energies, 3 runs (8 atoms, 5×5×5 k-mesh): from 13 s (bands at 10 k-points) to 27 s (bands at 59 k-points) on 4 vCPUs (AMD EPYC), summing to 55 s.", "r²SCAN+SOC single point with band energies, 6 runs (8 atoms, 4×4×4 k-mesh): from 12 s (bands at 9 k-points) to 41 s (bands at 82 k-points) on 16 vCPUs (AMD EPYC), summing to 2.3 min.", "r²SCAN+SOC single point with band energies (8 atoms, 4×4×4 k-mesh, bands at 6 k-points): 25 s on 4 vCPUs (AMD EPYC).", "Gaussian-process model of a hybrid's correction to the bands, 3 runs: 1 to 2 s each on 4 vCPUs (AMD EPYC), summing to 4 s.", "HSE06+SOC single point with band energies, 3 runs (8 atoms, 3×3×3 k-mesh, light settings): from 2.0 min (bands at 9 k-points) to 2.8 min (bands at 12 k-points) on 16 vCPUs (AMD EPYC), summing to 7.0 min.", "BoltzTraP2, band interpolation and Boltzmann transport (8 atoms, 10 bands, 204 irreducible k-points): 8 s on 4 vCPUs (AMD EPYC).", "BoltzTraP2, band interpolation and search for valleys (8 atoms, 10 bands, 204 irreducible k-points): 5 s on 4 vCPUs (AMD EPYC).", "Together these used 2.6 vCPU-hours."]}}